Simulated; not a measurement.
{"formula": "Yb2Sn", "space_group": "P6_3/mmc", "property": "Raman spectrum", "method": {"name": "harmonic modes at Γ, from force constants by perturbation theory in r²SCAN", "program": "The DFT code, with our own scripts for the modes and their symmetries", "known_error": "In our tests on 8 metals, half of 23 measured Raman lines were met within 2.1%, but three were 13 to 15% off."}, "notes": ["The lines' areas aren't calculated.", "The k-points can move a metal's low modes far: in our tests a denser mesh raised one by half in one metal, and made a large imaginary one real in another.", "The values leave out spin–orbit coupling.", "The remaining notes are on the crystal's structure and ground state.", "r²SCAN binds trivalent Yb too weakly, by about 0.6 eV for each Yb atom beyond its usual error, and divalent YbCl₂ by 0.4, in our tests against measurement. It also puts Yb's filled 4f levels too high, which narrows the gap of a compound of divalent Yb or closes it."], "caution": "Some of these results are doubtful; see the notes after them.", "structure": {"cell": {"a": 5.323, "c": 6.847}, "sites": [["Yb", "2a", 0, 0, 0], ["Yb", "2c", "1/3", "2/3", 0.25], ["Sn", "2d", "1/3", "2/3", 0.75]], "relaxed_in": "r²SCAN", "starting_structure": "a measured one from the Crystallography Open Database"}, "values": {"lines_allowed_by_symmetry": 2, "strongest_line_cm-1": null, "strongest_line_percent_of_area": null, "strongest_line_efficiency_1e-9_per_cm_per_sr": null, "total_efficiency_1e-9_per_cm_per_sr": null, "lines": [{"frequency_cm-1": 67, "symmetry": "E2g", "kinetic_energy_and_motion": "Yb 67%, Sn 33%"}, {"frequency_cm-1": 137, "symmetry": "E2g", "kinetic_energy_and_motion": "Sn 67%, Yb 33%"}], "optical_modes_by_where_symmetry_allows_them": {"Raman": "2E2g", "infrared": "2A2u + 2E1u", "neither Raman nor infrared": "2B1g + B2u + E2u"}}, "ground_state": {"method": "r²SCAN", "program": "dft", "energy_above_hull_meV_per_atom": 0, "magnetic_order": "none"}, "notes_on_the_results": {"notes": ["In r²SCAN the crystal has no gap, so any laser would be in resonance.", "A separate calculation of its harmonic spectrum, by frozen waves, found no imaginary mode at its own wavevectors.", "The remaining notes are on the crystal's structure and ground state.", "One compound that might be among its lowest competing phases, Yb₅Sn₃ (from the Materials Project, space group P6_3/mcm, with 16 atoms in its primitive cell), went uncalculated, so the energy above the hull may be too low.", "Learned potentials relaxed some other structures of this formula and put them higher, and DFT didn't calculate them, so one may still be lower.", "Spin–orbit coupling takes the ground state's density of states at the Fermi level from 0.73 to 7.49 per eV per atom. So large a change may come from a sharp peak, and is then unreliable."]}, "run_times": {"this_property": ["r²SCAN DFPT Γ-point phonons with their ground state (6 atoms, 800 k-points): 14 min on 16 vCPUs (Intel Xeon)."]}}